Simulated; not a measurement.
{"formula": "NaTlBr2", "space_group": "R-3m", "property": "effective masses", "method": {"name": "r²SCAN+rVV10 without spin–orbit coupling or phonons, as the bare bands' conductivity masses, averaged over each edge's carriers at 300 K", "program": "The DFT code and BoltzTraP2 26.3.1", "known_error": "Without spin–orbit coupling, masses in compounds of Tl, Pb, Bi, Po or At can be far off, and in our tests on two lead chalcogenides were about four times the measured ones or more."}, "notes": ["A carrier's mass is the harmonic mean over directions.", "The distance to the next band is the least at one k-point, among the states within 0.1 eV of the edge.", "Spin–orbit coupling on its heavy atoms can change the masses markedly.", "Coordinates of k are in the reciprocal axes of the conventional cell.", "The remaining notes are on the crystal's structure and ground state.", "Without spin–orbit coupling, the gap in r²SCAN+rVV10 of a halide of Tl or Pb is typically about 10% too narrow.", "With spin–orbit coupling a gap in r²SCAN+rVV10 is usually too narrow, so it needn't be nearer the real one than the gap without."], "values": {"electron_mass_mₑ": 0.55, "electron_masses_by_direction_mₑ": {"in the ab plane": 0.61, "along c": 0.47}, "electron_density_of_states_mass_mₑ": 1.2, "effective_density_of_conduction_states_at_300_K_per_cm3": 3.3e+19, "conduction_bottom_at": "zone-boundary point k = (0, 0.5, 1)", "distance_to_the_next_conduction_band_eV": 2.2, "hole_mass_mₑ": 0.76, "hole_masses_by_direction_mₑ": {"in the ab plane": 1.6, "along c": 0.37}, "hole_density_of_states_mass_mₑ": 0.96, "effective_density_of_valence_states_at_300_K_per_cm3": 2.4e+19, "valence_top_at": "zone-boundary point k = (0, 0, 1.5)", "distance_to_the_next_valence_band_eV": 1.03}, "structure": {"cell": {"a": 4.321, "c": 22.625}, "sites": [["Na", "3a", 0, 0, 0], ["Tl", "3b", 0, 0, 0.5], ["Br", "6c", 0, 0, 0.2616]], "relaxed_in": "r²SCAN+rVV10", "starting_structure": "a calculated one from the Alexandria database"}, "ground_state": {"method": "r²SCAN+rVV10", "program": "dft", "energy_above_hull_meV_per_atom": 28, "magnetic_order": "none"}, "run_times": {"this_property": ["r²SCAN+rVV10 single point with band energies, 6 runs (4 atoms, 81 k-points): from 3 s (bands at 58 k-points) to 12 s (bands at 253 k-points) on 4 vCPUs, summing to 42 s.", "BoltzTraP2, band interpolation and Boltzmann transport (4 atoms, 2 bands, 588 irreducible k-points): 29 s on 4 vCPUs (Intel Xeon).", "Together these used 4.7 vCPU-minutes."]}}